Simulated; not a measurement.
{"formula": "MoSeS", "space_group": "P-3m1", "property": "point defect", "of": {"defect": "S on Se's site"}, "method": {"name": "r²SCAN+rVV10 supercell at one k-point, searched from several starting structures in PBEsol, corrected for its size, and set against HSE06's band edges", "program": "VASP 6.6.1, with our DFT code for the band edges and the permittivity, and pydefect 0.10.1 for the correction", "known_error": "This sort of defect wasn't checked systematically, but donors' levels deeper than 0.1 eV were 0.4 eV from measured ones on average, and anion vacancies' 0.6 eV; formation energies were 0.5 eV off for Schottky and Frenkel pairs, nearly all in halides, and a like calculation of neutral oxygen vacancies was 0.8 eV off."}, "notes": ["Charges from +2 to −2 were calculated, in a supercell of 54 atoms whose images lie 9.7 Å apart. There, at one mean-value k-point, away from Γ, VASP relaxed 15 defect structures with PBEsol, and then, with r²SCAN+rVV10, the best at each charge that the defect held. A relaxation stops, often at its first step in the second functional, once it is predicted to gain under 4 meV more in the first or 8 meV in the second, and that gain is counted. One that runs out of steps may have up to 50 meV left. The size correction (after Kumagai and Oba) uses a static permittivity of 6.1 to 15.8 by axis.", "An electron that might trap itself beside it wasn't sought. Only the nearest neighbours are listed, so longer bonds may be left out."], "caution": "The crystal's structure or ground state is in some doubt; see the notes after the results.", "structure": {"cell": {"a": 3.241, "c": 12.871}, "sites": [["Mo", "2c", 0, 0, 0.2375], ["Se", "2d", "1/3", "2/3", 0.3688], ["S", "2d", "1/3", "2/3", 0.1193]], "relaxed_in": "r²SCAN+rVV10", "starting_structure": "a calculated one from the Materials Project"}, "values": {"host_band_gap_eV": 1.29, "stable_charges": [0], "transition_levels": [], "formation_energy_with_fermi_level_at_valence_band_top_eV": {"0": -0.04}, "formation_energy_with_fermi_level_in_mid_gap_eV": -0.04, "growth_for_these_energies": {"favours_the_defect": "most", "chemical_potentials_from_elements_at_0_K_eV": {"S": -0.35, "Se": 0.0}, "in_equilibrium_with": ["the phases into which the crystal would decompose, in its place", "solid MoS₂ from the Materials Project", "solid Mo₃Se₄S₂ from our own calculations"]}}, "ground_state": {"method": "r²SCAN+rVV10", "program": "our DFT code", "energy_above_hull_meV_per_atom": 16, "magnetic_order": "none"}, "notes_on_the_results": {"notes": ["Aligned by the mean electrostatic potential, HSE06's valence-band top lies 0.25 eV below r²SCAN+rVV10's, and its conduction-band bottom 0.19 eV above r²SCAN+rVV10's, whose gap is 0.86 eV with the supercell's settings. Unless it is said below, a deep level stays put while those edges move, so its depth changes by that edge's shift.", "The defect is neutral at every Fermi level, with no level in the gap.", "At a charge of 0, it has 3 Mo at 2.40 Å, where Se had 3 Mo at 2.52 Å.", "These energies put the crystal 16 meV per atom above its competing phases of other formulas, which is within the functional's error, so it is taken as level with them, which narrows the chemical potentials' range or fixes them.", "When neutral it costs about nothing, so it mixes freely with the host.", "The remaining notes are on the crystal's structure and ground state.", "At its size, the gap in r²SCAN+rVV10 is typically 20 to 40% too narrow, by our tests, and can be under half the real one."]}, "run_times": {"this_property": ["Our DFT code, r²SCAN single point, 2 runs (6 atoms): 4 s (98 k-points) and 16 s (432 k-points) on 4 vCPUs.", "Our DFT code, r²SCAN single point with band energies, 4 runs (6 atoms, 225 k-points): from 3 s (bands at 21 k-points) to 8 s (bands at 31 k-points) on 4 vCPUs, summing to 25 s.", "Our DFT code, HSE06 single point with band energies (6 atoms, 225 k-points, bands at 3 k-points): 1.7 min on 16 vCPUs (Intel Xeon).", "Our DFT code, HSE06 single point (6 atoms, 225 k-points): 18 s on 16 vCPUs (AMD EPYC).", "Our DFT code, r²SCAN DFPT Γ-point phonons, permittivity and Born charges with their ground state (6 atoms, 225 k-points, further k-points of its own for the field's response): 49 s on 4 vCPUs (Intel Xeon 6975P-C).", "pydefect, finite-size charge corrections, 12 runs: 2 to 5 s each on 4 vCPUs, summing to 44 s.", "Its runs, timed or not, include those on the perfect crystal, and any on an element, but not those behind its hull of competing phases."]}}